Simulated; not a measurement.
{"formula": "Sr2Ca3Mg3", "space_group": "Immm", "property": "plasma frequency and Fermi velocity", "method": {"name": "r²SCAN", "program": "The DFT code and BoltzTraP2 26.3.1", "known_error": "In our tests on 28 metals, its plasma frequencies missed the measured ones by 13% in the median and were mostly too high, most of all in the magnets Fe and FeSn, at 1.7 and 2.6 times the measured."}, "notes": ["BoltzTraP2 interpolated the bands from 2452 irreducible k-points. The sums over the Fermi surface are at 300 K, without spin–orbit coupling. The plasma frequency is Drude's, unscreened. All electrons are taken to have one mean free path λ, which isn't calculated. Correlations that make electrons heavier are left out.", "These are the figures of the magnetic order that is given, and can change much with that order."], "caution": "The crystal's structure or ground state is in some doubt; see the notes after the results.", "structure": {"cell": {"a": 4.26, "b": 5.811, "c": 23.95}, "sites": [["Sr", "4i", 0, 0, 0.2275], ["Ca", "2a", 0, 0, 0], ["Ca", "4j", 0.5, 0, 0.385], ["Mg", "2c", 0.5, 0.5, 0], ["Mg", "4j", 0.5, 0, 0.1093]], "relaxed_in": "r²SCAN", "starting_structure": "a calculated one from the Alexandria database"}, "values": {"plasma_frequency_eV": 3.22, "rms_fermi_velocity_1e5_m_per_s": 4.44, "resistivity_times_mean_free_path_1e-16_ohm_m2": 24.2, "lowest_plasma_frequency_eV": 2.2, "highest_plasma_frequency_eV": 4.2, "resistivity_times_mean_free_path_along_best_axis_1e-16_ohm_m2": 15.8, "resistivity_times_mean_free_path_along_worst_axis_1e-16_ohm_m2": 48.0}, "ground_state": {"method": "r²SCAN", "program": "dft", "energy_above_hull_meV_per_atom": 85, "magnetic_order": "ferromagnetic", "kind_of_order_is_decided_in_this_method": false}, "notes_on_the_results": {"notes": ["The plasma frequency is 4.20 eV along a, 2.95 along b and 2.20 along c, with a root mean square of 3.22.", "The resistivity times λ is 15.8 × 10⁻¹⁶ Ω m² along a, 25.0 along b and 48.0 along c, with a harmonic mean of 24.2.", "The mean plasma frequency is 2.40 eV for the majority spin and 2.15 eV for the minority spin, which add in squares. In these sums the two spins have 0.41 and 0.34 states per eV and atom, with root-mean-square velocities of 4.47 and 4.41 × 10⁵ m/s. With one relaxation time, the current's spin polarisation is 11%, in favour of the majority spin.", "The remaining notes are on the crystal's structure and ground state.", "DFT often gives a metal weak moments that the real one lacks, so this one's may not be real."]}, "run_times": {"this_property": ["r²SCAN single point with band energies, 10 runs (8 atoms, 336 k-points, spin-polarised): from 24 s (bands at 65 k-points) to 53 s (bands at 1,226 k-points) on 16 vCPUs (AMD EPYC), summing to 6.7 min.", "BoltzTraP2, band interpolation and Boltzmann transport, 5 runs (8 atoms, 15 bands): from 5 s (65 irreducible k-points) to 43 s (2,452 irreducible k-points) on 4 vCPUs (AMD EPYC), summing to 68 s.", "Together these used 1.9 vCPU-hours."]}}